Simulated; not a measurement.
{"formula": "Rb2Li2ZrS4", "space_group": "C2/m", "property": "spin–orbit splittings at the band edges", "method": {"name": "r²SCAN with spin–orbit coupling", "program": "dft", "known_error": "In our tests on 11 semiconductors with no atom heavier than tellurium, r²SCAN's split-off energies were typically 5% under the measured ones (in Carrier and Wei, arXiv:cond-mat/0403409), while its gaps are usually too narrow, and its spin splittings have had only one test against measurement (Sakano et al., arXiv:1205.3005)."}, "notes": ["The bands, and so the gap, were made self-consistent with spin–orbit coupling, with no atom moved.", "The crystal has an inversion, which with time reversal keeps every level twofold, so no band's spins are split.", "The remaining notes are on the crystal's structure and ground state.", "The gap in r²SCAN is typically 20 to 30% too narrow, by our tests."], "values": {"r²SCAN_gap_without_the_coupling_eV": 1.7, "r²SCAN_gap_with_the_coupling_eV": 1.69, "valence_top_at": "Γ", "conduction_bottom_at": "Γ", "valence_spin_splitting_meV": 0, "valence_spin_splitting_coefficient_α_eV_Å": 0, "conduction_spin_splitting_meV": 0, "conduction_spin_splitting_coefficient_α_eV_Å": 0}, "structure": {"cell": {"a": 14.549, "b": 3.932, "c": 7.628, "beta": 109.23}, "sites": [["Rb", "4i", 0.1378, 0, 0.561], ["Li", "4i", 0.3201, 0, 0.0164], ["Zr", "2a", 0, 0, 0], ["S", "4i", 0.1867, 0, 0.1575], ["S", "4i", 0.4845, 0, 0.2184]], "relaxed_in": "r²SCAN", "starting_structure": "a calculated one from the Alexandria database"}, "ground_state": {"method": "r²SCAN", "program": "dft", "energy_above_hull_meV_per_atom": 6, "magnetic_order": "none"}, "notes_on_the_results": {"notes": ["Without the coupling, neither edge is a threefold level that lies clear of the other bands, so no split-off energy is given."]}, "run_times": {"this_property": ["r²SCAN+SOC single point with band energies (9 atoms, 60 k-points, with a search for the band edges over many further k-points): 10 s on 16 vCPUs (Intel Xeon)."]}}